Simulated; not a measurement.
{"formula": "SrNi2Ir", "space_group": "R3m", "property": "magnetic ground state among collinear orders", "method": {"name": "r²SCAN", "program": "dft", "known_error": "On metals of V to Ni other than oxides and halides in our tests, it told rightly whether a magnet has a net moment or is an antiferromagnet in 82 of 96, made strong magnets' net moments 14% too large on average, and gave moments to 13 of 22 that have no magnetic order. Its competing phases and elements may have used any of our builds. Put on one zero, their energies agreed within 0.13 meV per atom in nine of ten, but about one magnetic run in fifty ended in another state."}, "notes": ["The moments are spins alone, and a site's is that within a sphere whose radius is about 0.4 of its atom's shortest bond.", "A label such as Ni1 counts that element's sites, in the structure's order.", "The values with spin–orbit coupling rest on a further run, with no atom moved and the spins started along c. All the others leave it out.", "In our tests r²SCAN made most magnetic metals' net moments too large, a few by over half. A weak moment can be several times too large, and even a large one may not be real."], "caution": "Some of these results are doubtful; see the notes after them.", "values": {"magnetic_order": "ferromagnetic", "kind_of_order_is_decided_in_this_method": false, "net_moment_μB_per_formula_unit": 0.83, "magnetisation_T": 0.12, "site_moments_μB": {"Ni1": 0.27, "Ni2": 0.36, "Ir": 0.29}, "spin_polarisation_at_fermi_level_percent": null, "with_spin_orbit": {"sizes_of_spin_moments_μB": {"Ni": 0.34, "Ir": 0.31}, "net_spin_moment_μB_per_formula_unit": 0.89}, "without_it_on_the_same_k_points": {"sizes_of_spin_moments_μB": {"Ni": 0.33, "Ir": 0.3}, "net_spin_moment_μB_per_formula_unit": 0.86}, "list_of_orders": [{"order": "parallel spins", "energy_meV_per_magnetic_atom": 0}, {"order": "spins opposed in none of the Ni1–Ni2 pairs at 2.42 Å and all at 4.97 Å", "energy_meV_per_magnetic_atom": 1.3}, {"order": "spins opposed in 2/3 of the Ni1–Ni2 pairs at 2.42 Å and all at 4.97 Å (0.1 μB on Ir)", "energy_meV_per_magnetic_atom": 9.9}, {"order": "spins opposed in 2/3 of the Ni1–Ni2 pairs at 2.42 Å and all at 4.97 Å (0.2 μB on Ni and 0.1 μB on Ir)", "energy_meV_per_magnetic_atom": 9.9}]}, "structure": {"cell": {"a": 4.167, "c": 15.787}, "sites": [["Sr", "3a", 0, 0, 0], ["Ni", "3a", 0, 0, 0.1786], ["Ni", "3a", 0, 0, 0.4933], ["Ir", "3a", 0, 0, 0.8156]], "relaxed_in": "r²SCAN", "starting_structure": "a calculated one from the Alexandria database"}, "ground_state": {"method": "r²SCAN", "program": "dft", "energy_above_hull_meV_per_atom": 49}, "notes_on_the_results": {"notes": ["By their coarse meshes of k-points, the list's energies can be several meV off.", "Another structure of this formula, one from Alexandria in space group R-3m, lies 25 meV per atom below the crystal.", "The magnetic order is undecided, since the lowest states are too close to rank with confidence. One of them has opposed spins and no net moment, and the values are for another. DFT often gives a metal weak moments that the real one lacks, so this one's may not be real.", "This is the lowest state found from 17 collinear starts. The list's distances and energies, per Ni or Ir atom, are from rougher runs with fewer k-points, on the structure relaxed from parallel spins. With the full k-points, and relaxed only where that promised a gain, the best other state lies 0.9 meV per Ni or Ir atom higher. The list leaves out further states, from +11.8 up.", "No value is given for the spin polarisation at the Fermi level, since the states vary too steeply with energy there for an average to describe them."]}}